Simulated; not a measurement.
{"formula": "C6H12MnN8O2", "space_group": "C2/c", "property": "magnetic ordering temperature, exchange couplings and magnons", "method": {"name": "r²SCAN+rVV10 fit to collinear orders' energies, with a classical Monte Carlo", "program": "The DFT code and UppASD 6.0.2", "known_error": "On insulators in our tests, it came within a quarter of the measured ordering temperature for 8 of 17, and was mostly too high."}, "notes": ["These values belong to the calculated collinear order, which may well not be the real one, and another order would have others.", "The couplings are from the energies of collinear orders, with the relaxed crystal held. 12 runs were made, in cells of up to 116 atoms. The k-meshes have 12 to 24 points.", "The Curie–Weiss temperature is much rougher than an ordering temperature, and can have the wrong sign where couplings compete.", "A coupling's neighbours are the number of such pairs that an atom of its first site has, on average.", "With the same couplings, quantum spins S would have mean-field and Curie–Weiss temperatures (S + 1)/S times as large as these classical ones.", "For Cr, Mn, Fe and Ni, r²SCAN's couplings are about 1.2 to 2.2 times too strong (judging by Alaei et al., arXiv:2504.15764). Classical spins order too low, which partly hides that in the temperature.", "The remaining notes are on the crystal's structure and ground state.", "r²SCAN makes azides too stable beside N₂. So an azide can seem stable though the real one would release energy by giving off N₂.", "Without a U, the gap in r²SCAN+rVV10 of a compound with moments on an open d shell can be several times too narrow.", "r²SCAN+rVV10 can choose the wrong magnetic order, or give one to a crystal that really has none."], "caution": "Some of these results are doubtful; see the notes after them.", "values": {"neel_temperature_K": 63, "mean_field_temperature_K": 156, "curie_weiss_temperature_K": -172, "model_keeps_the_order": true, "magnon_bandwidth_meV": 17, "fastest_magnon_speed_km_per_s": 9.2, "mean_spins_with_what_they_induce_μB": {"Mn": 5.0}, "chief_couplings": [{"pair": "Mn–Mn", "distance_Å": 5.23, "neighbours": 4, "spins": "opposed", "J_meV": -10.6}, {"pair": "Mn–Mn", "distance_Å": 7.63, "neighbours": 2, "spins": "parallel", "J_meV": -1.1}]}, "structure": {"cell": {"a": 20.08, "b": 7.635, "c": 7.156, "beta": 92.66}, "sites": [["Mn", "4c", 0.25, 0.25, 0], ["C", "8f", 0.0315, 0.1973, 0.7932], ["C", "8f", 0.0325, 0.1036, 0.2922], ["C", "8f", 0.0693, 0.2695, 0.3323], ["O", "8f", 0.1757, 0.064, 0.0626], ["N", "8f", 0.0629, 0.0472, 0.835], ["N", "8f", 0.1824, 0.4668, 0.0641], ["N", "8f", 0.1964, 0.4001, 0.6365], ["N", "8f", 0.2093, 0.265, 0.7097], ["H", "8f", 0.0387, 0.364, 0.4045], ["H", "8f", 0.0582, 0.3175, 0.8293], ["H", "8f", 0.0846, 0.3307, 0.2026], ["H", "8f", 0.1147, 0.2439, 0.4165], ["H", "8f", 0.1368, 0.0513, 0.9727], ["H", "8f", 0.1875, 0.0532, 0.6102]], "relaxed_in": "r²SCAN+rVV10", "starting_structure": "a measured one from the Crystallography Open Database"}, "ground_state": {"method": "r²SCAN+rVV10", "program": "dft", "energy_above_hull_meV_per_atom": 247, "magnetic_order": "antiferromagnetic"}, "notes_on_the_results": {"notes": ["They are fitted to E = −Σ J e·e over pairs of unit vectors, so a positive J favours parallel spins. There are 4 couplings, out to 10.5 Å, which take in those of longer bonds. Of the couplings, 2 are too small to tell from none, and taken as none. The fit misses the energies by 0.08 meV per spin, where those energies span 43 meV per spin.", "All of one atom's couplings add up to: Mn +40.3 meV. In such a sum each counts as positive where it favours this order. In the model, parallel spins lie 42 meV per spin above this order, with the structure held.", "In the model this order is stable against every small turn, so no spiral, canting or other order lies lower.", "In one direction its order has next to no stiffness, since its layers or chains are hardly coupled or since couplings cancel, and a lone layer or chain of such spins never quite orders. So the Monte Carlo's figure is only an estimate: the temperature at which the order spreads across the finite sample that was simulated, or across one of its layers. Whether and where the real crystal orders would depend on its anisotropy and on quantum fluctuations, which are left out.", "The magnons are from linear spin-wave theory without anisotropy. The long waves' speed in the slowest direction couldn't be settled.", "The remaining notes are on the crystal's structure and ground state.", "Its volume ends 7% smaller than in the measured structure from which it began. The calculation leaves out thermal and zero-point expansion."]}, "run_times": {"this_property": ["r²SCAN+rVV10 single point, 12 runs (spin-polarised): from 13 s (58 atoms, 24 k-points) to 37 s (116 atoms, 12 k-points) on 16 vCPUs (AMD EPYC), summing to 5.2 min.", "UppASD, classical Heisenberg Monte Carlo temperature scan with the model's ground state and spin waves (2 spins and 6 couplings per cell, supercells of some thousands of spins): 32 s on 16 vCPUs (Intel Xeon).", "Together these used 92 vCPU-minutes."]}}